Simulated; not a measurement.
{"step": "CH3CH2OH* → CH3CH2O* + H*", "covered_by": "(Cp)*, 3 in the cell, or 1.9 a nm²", "abbreviations": {"Cp": "cyclopentadienyl, C5H5"}, "face": "Ir(111)", "about": "Part of a network of reactions for the thermal atomic layer deposition of Ir on itself. The slab was cut from the crystal at rev-vdW-DF2's lattice (a = 3.859 Å), and is 11.1 Å thick, with its lowest 67% of atoms held. In rev-vdW-DF2's tests of this slab with Cl, CO and an adatom, a finer k-mesh than the energies' moved an energy of adsorption by up to 0.02 eV (1.0%), a wider cell (where the site was the same) by 0.05 eV (2.3%), and more held layers by 0.06 eV (2.9%), where the percentages are of those energies' mean size.", "method": "Plane-wave PAW DFT in our DFT code. rev-vdW-DF2 made the structures and vibrations, from starts that learned potentials proposed, and r²SCAN+rVV10, optB88-vdW and RPBE are single points on those structures. optB88-vdW is close kin to rev-vdW-DF2, so their agreement shows little. RPBE has no dispersion, so it binds large fragments too weakly, to the slab and to each other. A star marks what is adsorbed. Energies are electronic, with no zero-point energy unless they say so. PET-MAD ran with D3 dispersion. The slab is Ir150, with its lowest 100 atoms held, in a cell of 1.61 nm² by 30 Å, with a dipole correction. Its k-mesh is 2×2 shifted for structures and 3×3 shifted for energies, which are extrapolated from a Gaussian smearing of 0.2 eV. Each energy had a search for lower electronic states. rev-vdW-DF2's also tested for a magnet, and the other methods have spin only where it found one. In a bond or a structure the slab's atoms are marked (s) and the layer's (l), and z is from the slab's highest atom under the layer alone. Atoms count as bonded within 1.22 times the sum of their covalent radii plus 0.1 Å, and hollows of different stacking aren't told apart. Wavenumbers are with the slab held still, so by the reduced mass the stretch of a bond to one of its atoms is too low, by up to about half where that atom is much the lighter. The layer is held still too, so the stretch of a heavy atom's bond to one of its light atoms can be several times too low. The layer's copies are spectators, and whatever the equation names is added to them. Every structure has that same count, which stay whole on the slab but are arranged anew, and its energy is taken against the layer alone, as its own search arranged it, which needn't be the lowest way. What is added can squeeze the spectators into the rest of a small cell, which can cost more than on a wide face at this coverage. Only a metal atom that is added, bare or in a complex, may bond to spectators, and not if one of its ligands is their like. Any other bond to one counts as another species, and so as another step. Whether such a layer would form, or last at a process's temperature, isn't tested here. Each reactant and product is at its lowest found, in a cell of its own with the whole layer.", "the_layer_alone_in_rev-vdW-DF2": {"copies_by_their_bonds": {"C to 1 Ir (×5)": 3}}, "search": "The learned potential PET-MAD began 18 scans and 40 guesses with the bonds half made, tried tops in 64 further arrangements of the spectators, and refined the lowest. DFT tried 3 of its lowest paths, and a lower one may exist. Moves between sites, of the spectators too, are taken to be faster than the step.", "known_errors": ["Against 15 barriers of small molecules on Ru, Rh, Ir and NiAl, derived from measurements (three are those of functionals that match molecular beams, one of them RPBE), the mean absolute error was 0.41 eV (46% of the mean size) in rev-vdW-DF2, 0.50 (55%) in r²SCAN+rVV10, 0.35 (39%) in optB88-vdW and 0.16 (18%) in RPBE. On average rev-vdW-DF2 put the 7 from the gas 0.56 eV (77%) too low, the 5 splittings on the surface 0.29 eV (31%) too low and the 3 recombinations 0.28 eV (22%) too high. In rev-vdW-DF2, 29 differences between them of over 0.2 eV (0.87 on average) were 58% off, and 86% had the right sign. So rev-vdW-DF2 missed our pass mark (0.2 eV and 25%, with differences under 50% off and 85% right in sign). RPBE met it. Trends between faces are barely tested. No measured case had a halogen, a precursor or a large ligand, or was on Mo or a silicide.", "That check is of clean faces. Among spectators only two values were checked, water's binding among O on Ru and CO's barrier to burning among O on Rh (with 0.44 of a layer, against the measured 0.5), and the mean absolute error was 0.18 eV (20% of the mean size) in rev-vdW-DF2, 0.33 (37%) in r²SCAN+rVV10, 0.18 (21%) in optB88-vdW and 0.27 (30%) in RPBE. These are too few for a pass.", "A lower arrangement may exist. A fragment that is no step's reactant has seldom had such a start.", "Of 161 random states and tops on covered faces, a search twice as long from another seed found one lower by over 0.1 eV for 29 (18%), by 1.12 eV at most, and only a higher one for 25. It found one for 1 of the 2 that had none.", "In 14 random cases with no spin in the narrower cells, VASP's r²SCAN+rVV10 gave the saddles' heights over their two ends within 0.008 eV of this program's on average (1.0% of their mean size), and 0.04 eV at worst."], "outcome": "The top is a saddle that was converged on DFT's forces, with a negative curvature along its mode. DFT relaxations from its two sides gave the structures before and after it. Those could stop at 0.05 eV/Å, so either may be a shelf and no true minimum.", "top_above_the_reactants_eV": {"covered": {"rev-vdW-DF2": 0.65, "r²SCAN+rVV10": 0.69, "optB88-vdW": 0.67, "RPBE": 0.7, "range": "0.05 eV, 7% of their mean size (0.04 eV without RPBE)"}, "clean": {"rev-vdW-DF2": 0.71, "r²SCAN+rVV10": 0.77, "optB88-vdW": 0.75, "RPBE": 0.74}}, "top_above_the_free_molecule_eV": {"covered": {"rev-vdW-DF2": -0.03, "r²SCAN+rVV10": -0.17, "optB88-vdW": -0.08, "RPBE": 1.01, "range": "1.18 eV, 366% of their mean size (0.14 eV without RPBE)", "signs": "differ, but only by RPBE's"}, "clean": {"rev-vdW-DF2": -0.08, "r²SCAN+rVV10": -0.23, "optB88-vdW": -0.08, "RPBE": 0.78}}, "top_above_the_products_eV": {"covered": {"rev-vdW-DF2": 0.62, "r²SCAN+rVV10": 0.73, "optB88-vdW": 0.63, "RPBE": 0.52, "range": "0.21 eV, 34% of their mean size (0.11 eV without RPBE)"}, "clean": {"rev-vdW-DF2": 0.61, "r²SCAN+rVV10": 0.75, "optB88-vdW": 0.64, "RPBE": 0.44}}, "reaction_energy_eV": {"covered": {"rev-vdW-DF2": 0.03, "r²SCAN+rVV10": -0.04, "optB88-vdW": 0.05, "RPBE": 0.18, "range": "0.22 eV, of values near zero (0.09 eV without RPBE)", "signs": "differ"}, "clean": {"rev-vdW-DF2": 0.1, "r²SCAN+rVV10": 0.02, "optB88-vdW": 0.11, "RPBE": 0.3}}, "rise_of_the_top_from_the_clean_face_eV": {"rev-vdW-DF2": 0.05, "r²SCAN+rVV10": 0.06, "optB88-vdW": 0.0, "RPBE": 0.24, "range": "0.24 eV, of values near zero (0.06 eV without RPBE)", "signs": "too near zero to tell"}, "rates": {"about": "By transition-state theory, at kT/h over the highest in free energy of the top and the two sides, with no tunnelling, diffusion or count of equivalent paths. Where two fragments meet, a constant is per site, and is to be multiplied by both coverages. The adsorbate's atoms vibrate harmonically on a rigid slab, with imaginary modes and those under 50 cm⁻¹ raised to that, which understates the entropy of what is loosely bound. They leave out the layer's own vibrations and the entropy of its arrangements.", "°C": [200, 300, 400], "forward": {"rev-vdW-DF2_zero_point_change_to_the_top_eV": -0.18, "rev-vdW-DF2_prefactor_over_the_top_at_300_°C_per_s": "1.2e+12", "log10_rate_constant_per_s": {"rev-vdW-DF2": [7.1, 8.0, 8.6], "r²SCAN+rVV10": [6.6, 7.6, 8.3], "optB88-vdW": [6.8, 7.7, 8.4], "RPBE": [6.6, 7.5, 8.3], "range": [0.5, 0.5, 0.3], "range_without_RPBE": [0.5, 0.4, 0.3]}}, "backward": {"rev-vdW-DF2_zero_point_change_to_the_top_eV": -0.06, "rev-vdW-DF2_prefactor_over_the_top_at_300_°C_per_s": "4.9e+12", "log10_rate_constant_per_s": {"rev-vdW-DF2": [6.6, 7.7, 8.5], "r²SCAN+rVV10": [5.5, 6.8, 7.7], "optB88-vdW": [6.5, 7.6, 8.4], "RPBE": [7.7, 8.6, 9.2], "range": [2.2, 1.8, 1.5], "range_without_RPBE": [1.1, 0.9, 0.8]}}, "from_the_gas": {"about": "Of an ideal gas that is trapped at every collision, and then either leaves or takes this step, on 15 sites a nm². It assumes a free way to where the path begins, which may be a ready hole in the layer, so the real chance may be orders of magnitude lower.", "collisions_per_site_and_s_at_10_Pa": [12000.0, 11000.0, 10000.0], "log10_chance_per_collision_if_the_way_in_is_free": {"rev-vdW-DF2": [-2.8, -3.0, -3.1], "r²SCAN+rVV10": [-1.3, -1.8, -2.1], "optB88-vdW": [-2.2, -2.5, -2.7], "RPBE": [-13.8, -12.1, -10.9], "range": [12.5, 10.3, 8.8], "range_without_RPBE": [1.5, 1.2, 1.0]}}}, "in_rev-vdW-DF2": {"apart": {"CH3CH2OH*": "no bond to the slab", "CH3CH2O*": "O to 1 Ir", "H*": "H to 1 Ir"}, "along_the_path": {"before": {"eV_against_the_top_on_the_structures_mesh": -0.55, "parting_O8–H9_Å": 0.99, "bonded": "no bond to the slab"}, "top": {"eV_against_the_top_on_the_structures_mesh": 0.0, "parting_O8–H9_Å": 1.43, "bonded": "O to 1 Ir; H to 1 Ir"}, "after": {"eV_against_the_top_on_the_structures_mesh": -0.45, "parting_O8–H9_Å": 2.73, "bonded": "O to 1 Ir; H to 1 Ir"}}, "at_the_top": {"bonds_to_the_slab_Å": {"O8–Ir(s)": [2.15], "H9–Ir(s)": [1.75]}, "own_bonds_Å": {"C1–H2": 1.1, "C1–H3": 1.1, "C1–H4": 1.1, "C1–C5": 1.52, "C5–H6": 1.11, "C5–H7": 1.11, "C5–O8": 1.42}, "bader_charge_e": -0.25, "bader_charges_e": {"C1": 0.01, "H2": -0.01, "H3": 0.01, "H4": -0.01, "C5": 0.49, "H6": -0.01, "H7": 0.0, "O8": -0.95, "H9": 0.21}, "work_function_eV": {"the_layer_alone": 4.04, "with_it": 3.96}, "wavenumbers_cm-1": "941i 68 100 123 195 233 273 370 438 688 777 866 1004 1073 1121 1135 1247 1324 1341 1415 1424 1445 2801 2893 2910 2978 2998", "to_the_nearest_spectators_Å": ["O8–H(l) 2.28", "C1–H(l) 2.84", "H9–H(l) 2.88"], "structure_Å": "C1 0.00 0.00 3.40; H2 -0.81 -0.27 4.10; H3 -0.43 0.60 2.58; H4 0.73 0.62 3.95; C5 0.67 -1.25 2.85; H6 1.11 -1.84 3.67; H7 -0.07 -1.90 2.33; O8 1.73 -0.91 1.96; H9 2.31 -2.06 1.35; Ir(s) 1.35 -0.51 -0.11; Ir(s) 2.76 -2.85 -0.15; H(l) 3.43 0.55 2.35; H(l) -2.62 -0.45 2.40; H(l) 2.98 -4.62 2.48"}}, "notes": ["CH3CH2OH* is bound differently on the clean face (O to 1 Ir), so the two faces' values are of unlike states.", "Some of the clean face's values are from a cell of another width.", "In RPBE the reactant lies above the free molecule at this structure, so barriers and rates from that state mean little there."], "doubts": ["The barrier to getting through the layer from the gas has no estimate here, and may be what limits this step."], "run_times": ["a search for a fragment's layers with the learned potential PET-MAD (230 atoms): 4,885 s on 16 vCPUs (AMD EPYC).", "anneals by molecular dynamics, and relaxations with a learned potential, and not DFT (180 atoms): 146 s on one shared H100.", "relaxations with a learned potential, and not DFT (180 atoms): 1 s on one shared H100.", "rev-vdW-DF2 relaxation of a slab in our DFT code, 4 runs (180 atoms): 257 to 403 s each on 16 vCPUs (AMD EPYC, Intel Xeon).", "a run of our DFT code that needed more memory, 2 runs (180 to 189 atoms): 338 to 481 s each on 16 vCPUs (AMD EPYC, Intel Xeon).", "rev-vdW-DF2 single point on a slab in our DFT code, with a search for lower electronic states, 2 runs (180 to 189 atoms): 763 to 884 s each on 32 vCPUs (AMD EPYC).", "a search for a fragment's poses with the learned potential PET-MAD (159 atoms): 1,469 s on 16 vCPUs (Intel Xeon).", "a search for a step's saddles with the learned potential PET-MAD, 2 runs (159 to 189 atoms): 1,182 to 1,517 s each on 16 vCPUs (AMD EPYC, Intel Xeon).", "a search for a fragment's poses among spectators with the learned potential PET-MAD (189 atoms): 1,022 s on 16 vCPUs (AMD EPYC).", "rev-vdW-DF2 search for a saddle and its ends in our DFT code, with the learned potential PET-MAD choosing the steps (189 atoms): 7,076 s on 16 vCPUs (Intel Xeon).", "r²SCAN+rVV10 single point on a slab in our DFT code, with a search for lower electronic states, 2 runs (180 to 189 atoms): 746 to 841 s each on 16 vCPUs (AMD EPYC).", "optB88-vdW single point on a slab in our DFT code, with a search for lower electronic states, 2 runs (180 to 189 atoms): 252 to 331 s each on 16 vCPUs (AMD EPYC).", "RPBE single point on a slab in our DFT code, with a search for lower electronic states, 2 runs (180 to 189 atoms): 235 to 351 s each on 16 vCPUs (AMD EPYC, Intel Xeon).", "rev-vdW-DF2 single point on a slab in our DFT code, with a search for lower electronic states (180 atoms): 118 s on 16 vCPUs (AMD EPYC).", "rev-vdW-DF2 force constants of an adsorbate by finite differences in our DFT code, 2 runs (189 atoms): 1,601 to 1,887 s each on 16 vCPUs (AMD EPYC, Intel Xeon)."]}